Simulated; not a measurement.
{"formula": "AgSb3S5", "space_group": "C2/m", "property": "spin–orbit splittings at the band edges", "method": {"name": "r²SCAN with spin–orbit coupling", "program": "dft", "known_error": "In our tests on 11 semiconductors with no atom heavier than tellurium, r²SCAN's split-off energies were typically 5% under the measured ones (in Carrier and Wei, arXiv:cond-mat/0403409), while its gaps are usually too narrow, and its spin splittings have had only one test against measurement (Sakano et al., arXiv:1205.3005)."}, "notes": ["The bands, and so the gap, were made self-consistent with spin–orbit coupling, with no atom moved.", "The crystal has an inversion, which with time reversal keeps every level twofold, so no band's spins are split.", "Coordinates of k are in the reciprocal axes of the conventional cell.", "The remaining notes are on the crystal's structure and ground state.", "r²SCAN puts Cu's and Ag's filled d levels too high, so such a compound's gap is typically 0.6 to 1.1 eV too narrow, and can close."], "structure": {"cell": {"a": 13.368, "b": 3.936, "c": 16.307, "beta": 96.68}, "sites": [["Ag", "2a", 0, 0, 0], ["Ag", "2d", 0, 0.5, 0.5], ["Sb", "4i", 0.0201, 0, 0.2871], ["Sb", "4i", 0.2449, 0, 0.613], ["Sb", "4i", 0.285, 0, 0.1057], ["S", "4i", 0.0748, 0, 0.863], ["S", "4i", 0.145, 0, 0.4413], ["S", "4i", 0.3452, 0, 0.9671], ["S", "4i", 0.3515, 0, 0.7538], ["S", "4i", 0.4051, 0, 0.3528]], "relaxed_in": "r²SCAN", "starting_structure": "a guess, made by putting other elements into another crystal's structure, and relaxing or resizing it with learned potentials"}, "values": {"r²SCAN_gap_without_the_coupling_eV": 0.4, "r²SCAN_gap_with_the_coupling_eV": 0.34, "valence_top_at": "near k = (1, 0, −0.21)", "conduction_bottom_at": "zone-boundary point k = (1, 0, −0.5)", "valence_spin_splitting_meV": 0, "valence_spin_splitting_coefficient_α_eV_Å": 0, "conduction_spin_splitting_meV": 0, "conduction_spin_splitting_coefficient_α_eV_Å": 0}, "ground_state": {"method": "r²SCAN", "program": "dft", "energy_above_hull_meV_per_atom": 35, "magnetic_order": "none"}, "notes_on_the_results": {"notes": ["Without the coupling, neither edge is a threefold level that lies clear of the other bands, so no split-off energy is given."]}, "run_times": {"this_property": ["r²SCAN+SOC single point with band energies (18 atoms, 48 k-points, with a search for the band edges over many further k-points): 27 s on 16 vCPUs (AMD EPYC)."]}}